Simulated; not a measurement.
{"formula": "Ca2SnO4", "space_group": "Pbam", "property": "point defect", "of": {"defect": "Sn vacancy"}, "method": {"name": "r²SCAN supercell at one k-point, searched from several starting structures in PBEsol, corrected for its size, and set against HSE06's band edges", "program": "VASP 6.6.1, with our DFT code for the band edges and the permittivity, and pydefect 0.10.1 for the correction", "known_error": "This sort of defect wasn't checked systematically, but donors' levels deeper than 0.1 eV were 0.4 eV from measured ones on average, and anion vacancies' 0.6 eV; formation energies were 0.5 eV off for Schottky and Frenkel pairs, nearly all in halides, and a like calculation of neutral oxygen vacancies was 0.8 eV off."}, "notes": ["Charges from +4 to −4 were calculated, in a supercell of 84 atoms whose images lie 11.3 Å apart. There, at one mean-value k-point, away from Γ, VASP relaxed 73 defect structures with PBEsol, and then, with r²SCAN, the best at each charge that the defect held. A relaxation stops, often at its first step in the second functional, once it is predicted to gain under 4 meV more in the first or 8 meV in the second, and that gain is counted. One that runs out of steps may have up to 50 meV left. The size correction (after Kumagai and Oba) uses a static permittivity of 10.6 to 12.8 by axis.", "Each charge's spin was chosen at a k-point that splits degenerate levels, and in PBEsol unless another came close there, so a higher one may be the true one. Only the nearest neighbours are listed, so longer bonds may be left out.", "The remaining notes are on the crystal's structure and ground state.", "The gap in r²SCAN is typically 20 to 30% too narrow, by our tests."], "caution": "Some of these results are doubtful; see the notes after them.", "structure": {"cell": {"a": 5.743, "b": 9.717, "c": 3.266}, "sites": [["Ca", "4g", 0.0702, 0.3184, 0], ["Sn", "2b", 0, 0, 0.5], ["O", "4g", 0.2274, 0.0483, 0], ["O", "4h", 0.1357, 0.8073, 0.5]], "relaxed_in": "r²SCAN", "starting_structure": "a measured one from the Crystallography Open Database"}, "values": {"stable_charges": null, "transition_levels": null, "formation_energy_with_fermi_level_at_valence_band_top_eV": null, "formation_energy_with_fermi_level_in_mid_gap_eV": null}, "ground_state": {"method": "r²SCAN", "program": "our DFT code", "energy_above_hull_meV_per_atom": 0, "magnetic_order": "none"}, "notes_on_the_results": {"notes": ["The band edges are HSE06's, by our DFT code, 4.5 eV apart. Aligned by the mean electrostatic potential, HSE06's valence-band top lies 0.72 eV below r²SCAN's, and its conduction-band bottom 0.25 eV above r²SCAN's, whose gap is 3.52 eV with the supercell's settings. These values leave out spin–orbit coupling, which hardly changes the ground state's gap. Unless it is said below, a deep level stays put while those edges move, so its depth changes by that edge's shift.", "The defect's levels aren't settled, since at a charge of −3 a run didn't finish or didn't settle.", "The study goes on without counting those runs of the defect, so none of the numbers below is settled. As the Fermi level rises through the gap, the defect's charge goes from +4 to +3, then +1, then −2, then −3, then −4. (+4/+3) lies 0.02 eV above the valence-band top and 4.48 eV below the conduction-band bottom. (+3/+1) lies 0.78 eV above the valence-band top and 3.72 eV below the conduction-band bottom. It takes more than one electron at once (negative U), and there the charge +2 lies 0.15 eV higher. (+1/−2) lies 1.79 eV above the valence-band top and 2.71 eV below the conduction-band bottom. It takes more than one electron at once (negative U), and there the charge 0 lies 0.14 eV higher and −1 lies 0.01 eV higher. (−2/−3) isn't settled: it comes out 2.31 eV above the valence-band top and 2.18 eV below the conduction-band bottom, but would move towards the trapped hole's level by as much as that one is too deep. The crossing (−2/−4) doesn't depend on that, and lies 2.91 eV above the valence-band top. (−3/−4) lies 3.50 eV above the valence-band top and 0.99 eV below the conduction-band bottom: its hole traps itself on a single O (one with 4 Ca neighbours). That comes from the closed shell's own orbital, counted from the band edge, which avoids the self-interaction that spreads such a carrier. This level moves with that edge, so HSE06's shift is no part of its depth.", "At a charge of −4, its 6 nearest O (at first 2.03 to 2.14 Å away) move by 0.2 to 0.5 Å outwards. At a charge of −2, with two unpaired electrons and 76% of the atoms' spin on two O, its 6 nearest O (at first 2.03 to 2.14 Å away) move by 0.2 to 0.4 Å outwards. At a charge of +1, with one unpaired electron and 80% of the atoms' spin on one O, one O atom nearby moves 2.0 Å, into the empty site, and then has 2 O at 1.48 Å. At a charge of +3, with one unpaired electron and 77% of the atoms' spin on two O, one O atom nearby moves 1.9 Å, and then has 1 O at 1.38 Å, while one other O atom moves 1.7 Å towards the site, and 5 atoms have between them formed 3 O–O bonds of 1.38 to 1.46 Å. At a charge of +4, one O atom nearby moves 1.7 Å, and then has 2 O at 1.45 to 1.51 Å, while one other O atom moves 1.7 Å, and 6 atoms have between them formed 4 O–O bonds of 1.45 to 1.51 Å. At a charge of −3 the defect has the trapped hole. 85% of its orbital is on one O. The O's 4 bonds to Ca, of 2.21 to 2.24 Å, lengthen by between 0.09 and 0.13 Å.", "Formation energy, not settled: 5.88 eV with the Fermi level in mid-gap (3.44 eV at the valence-band top and −1.79 eV at the conduction-band bottom), under the conditions of growth that favour the defect most, with a chemical potential, counted from the element at 0 K, of −4.05 eV for Sn, in equilibrium with O₂ gas at 1000 K and 1 bar and solid CaO from the Materials Project. Under the conditions that favour it least, it costs 4.05 eV more. Where the energy is below zero, the defect would form until it had moved the Fermi level.", "At a charge of +1 the defect can capture an electron from the conduction-band bottom, which frees 2.57 eV. Its luminescence isn't settled, since its levels aren't, so these numbers are only for information. The atoms then rearrange, by 14.5 amu^½ Å in mass-weighted distance, and give 2.79 eV to phonons, which is more than that, so it gives off no light. Of that relaxation, 0.30 eV is the correction for the cell's size, mostly for the ions' polarisation beyond it. The motion and its forces are only those within the cell. An atom moves by 1.5 Å or more, so that distance is too long if a like site lies nearer. By the forces that set off that motion, the phonons' mean energy is 22 meV, and so the Huang–Rhys factor is 127. The two states' parabolas cross 0.00 eV up, which is the classical barrier to capture without light. Any error in HSE06's gap passes into these energies. This capture is at the level (+1/0), 1.93 eV above the valence-band top and 2.57 eV below the conduction-band bottom. That isn't among the levels above, since the state at a charge of 0 misses being stable by 0.14 eV where it comes nearest. In that state, with two unpaired electrons and 70% of the atoms' spin on two O, one O atom nearby moves 1.6 Å towards the site, and then has 1 O at 1.38 Å.", "At a charge of −2 or above, the vacancy's holes can bond the anions around it in many ways. So further starting structures brought those anions together, or moved one towards the empty site. The most promising new structures, if any, were also relaxed in r²SCAN, and count where it finds them clearly lower. A still lower one isn't ruled out. That near the valence-band top, and at so high a charge, (+4/+3) may not lie in the gap at all, given the error of the correction for the cell's size."]}, "run_times": {"this_property": ["Our DFT code, r²SCAN single point (14 atoms, 60 k-points): 6 s on 4 vCPUs (Intel Xeon 6975P-C).", "Our DFT code, HSE06 single point with band energies (14 atoms, 30 k-points, bands at 7 k-points): 50 s on 16 vCPUs (AMD EPYC).", "Our DFT code, r²SCAN single point with band energies (14 atoms, 135 k-points, bands at 4 k-points): 12 s on 4 vCPUs (AMD EPYC).", "Our DFT code, r²SCAN DFPT Γ-point phonons, permittivity and Born charges with their ground state (14 atoms, 60 k-points, further k-points of its own for the field's response): 73 s on 4 vCPUs (Intel Xeon).", "pydefect, finite-size charge corrections, 77 runs: 2 to 4 s each on 4 vCPUs, summing to 3.1 min.", "Its runs, timed or not, include those on the perfect crystal, and any on an element, but not those behind its hull of competing phases."]}}